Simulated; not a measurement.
{"formula": "Ti2GaGe", "space_group": "P2_1/m", "property": "electric field gradients and quadrupole couplings", "method": {"name": "r²SCAN", "program": "dft", "known_error": "In our tests on 74 crystals, 83 quadrupole couplings of various elements lay typically 10% from the measured ones, and within 25% four times in five, though small ones can be far off."}, "notes": ["The gradients are for atoms at rest. Vzz is the tensor's principal value of largest size. A coupling is the size of eQVzz/h, for the isotope's tabulated quadrupole moment Q (Stone, IAEA, INDC(NDS)-0833, 2021). A site's number counts its element's sites in the structure's order."], "caution": "Some of these results are doubtful; see the notes after them.", "values": {"sites": {"Ti1": {"Vzz_1e21_V_per_m2": -1.32, "asymmetry": 0.52, "isotope": "49Ti", "quadrupole_coupling_size_MHz": 7.9, "highest_NQR_line_MHz": 1.65}, "Ti2": {"Vzz_1e21_V_per_m2": 0.63, "asymmetry": 0.79, "isotope": "49Ti", "quadrupole_coupling_size_MHz": 3.74, "highest_NQR_line_MHz": 0.748}, "Ga": {"Vzz_1e21_V_per_m2": -3.73, "asymmetry": 0.3, "Vzz_axis": "at 87° to its shortest bond (to Ge)", "isotope": "69Ga", "quadrupole_coupling_size_MHz": 15.4, "highest_NQR_line_MHz": 7.82}, "Ge": {"Vzz_1e21_V_per_m2": -3.33, "asymmetry": 0.71, "isotope": "73Ge", "quadrupole_coupling_size_MHz": 15.8, "highest_NQR_line_MHz": 2.52}}}, "structure": {"cell": {"a": 5.119, "b": 3.68, "c": 7.283, "beta": 110}, "sites": [["Ti", "2e", 0.1988, 0.25, 0.429], ["Ti", "2e", 0.7116, 0.25, 0.9334], ["Ga", "2e", 0.6073, 0.25, 0.2965], ["Ge", "2e", 0.1195, 0.25, 0.7956]], "relaxed_in": "r²SCAN", "starting_structure": "a calculated one from the Alexandria database"}, "ground_state": {"method": "r²SCAN", "program": "dft", "energy_above_hull_meV_per_atom": 41, "magnetic_order": "none"}, "notes_on_the_results": {"notes": ["By Löwdin's projections, Ga's p orbital along the axis of Vzz holds 0.95 electrons, and the two across it 0.82 each on average. These counts move charge from anions to cations, so they compare only between sites with like neighbours, and to about 0.03 electron. In our tests an imbalance of under 0.2 electron followed the gradient poorly.", "At Ti1, Ti2 and Ge, a coarser mesh of k-points may change the gradient by up to a quarter, or by 0.04 × 10²¹ V/m² where it is small."]}, "run_times": {"this_property": ["r²SCAN single point with electric field gradients, 2 runs (8 atoms): 21 s (1,500 k-points) and 36 s (3,024 k-points) on 16 vCPUs (AMD EPYC).", "r²SCAN single point (8 atoms, 672 k-points): 15 s on 16 vCPUs (AMD EPYC).", "Together these used 19 vCPU-minutes."]}}